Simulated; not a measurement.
{"material": "amorphous SiO₂/largely crystalline HfO₂ with an oxide layer of Sm", "family": "dipole layers between amorphous silica and largely crystalline hafnia", "design": {"dopant": "Sm", "codopant": null, "share": 50}, "added_cations_1e14_per_cm2": {"Sm": 7.26}, "method": "Learned potentials made this structure. NEP89 quenched the two films, and PET-MAD relaxed them, and then, with every mass set to 25 u, melted the middle of the stack at 5000 K, held it at 3200 K for 4.5 ps, cooled it to 1400 K in 9 ps and then to 100 K, and relaxed it. r²SCAN in our DFT code at 500 eV (PAW, Γ point, dipole correction) then relaxed it for up to 12 steps, towards 0.12 eV/Å. Atoms tagged 0 stayed where the potentials put them, and those tagged 2 moved as one body. The undoped stacks' and crystalline oxides' values were calculated beforehand in our DFT code, with the same PAW files. A threshold shift is the vacuum step of a blank, which is the same stack with a layer of HfO₂, less this stack's. The learned potential is poor for open 4f shells, so it melted Y in place of Sm, and only the DFT relaxation tells the two apart. There Sm is trivalent, with its 4f electrons held in the core, so their levels are left out of the gap.", "check_against_measurements": "This method missed its check: for six elements, differences between mean shifts were 0.32 V off, where 0.25 was allowed and predicting no change gives 0.44. That supports a large change's direction, and not its size. The other quantities are unchecked. No measured shift was compared for Sm.", "limits": "There is no silicon channel, gate metal or fixed charge, and the layer was put at the interface by hand. The potentials have no explicit long-range electrostatics. PET-MAD's energies favour large dipoles more than r²SCAN's do, so it probably exaggerates differences between layers. The slab's free faces can set its gap. The melt's height is fixed by an assumed volume for each oxide, which the added thickness mostly repeats.", "note": "This is one small glass. Its step scatters from glass to glass by 0.6 to 1.2 V, depending on the layer, so only the mean of many is a prediction. A state's shares are as our DFT code divides it among the atoms, and another division would give other shares.", "caution": "Some of these results are doubtful; see the notes after them.", "zero_of_the_shifts": "The blank only adds HfO₂ to HfO₂, which should shift nothing, yet its vacuum step lies 0.26 ± 0.05 V from that of the stack with no layer, for an unknown cause. So the zero of these shifts is unsure by about that much, and those from the blank were mostly more negative than the measured ones.", "threshold_shift_of_all_cells_V": {"mean": -0.612, "standard_error": 0.08, "cells": 127, "mean_from_the_stack_with_no_layer": -0.344}, "r2SCAN": {"vacuum_step_hafnia_less_silica_eV": -0.638, "slab_gap_eV": 4.284, "highest_filled_state_shares": {"Si": 0.0, "O": 0.96, "Hf": 0.04, "Sm": 0.0}, "lowest_empty_state_shares": {"Si": 0.0, "O": 0.43, "Hf": 0.49, "Sm": 0.09}, "threshold_shift_V": -1.141, "largest_force_left_eV_per_angstrom": 0.274, "dopants": {"Sm": {"effective_coordination_number": 5.54, "oxygen_bond_angstrom": 2.331, "share_of_its_oxygens_on_Si": 0.42, "share_of_its_oxygens_on_Hf": 0.61}}, "Si_O_Si_bridges": 41, "oxygens_on_one_Si": 14, "O_O_bonds": 0}, "structure_from_the_learned_potentials": {"cell_angstrom": [10.5, 10.5, 29.0], "elements": "Si O O Si O O O O O O O O O O Si O O O O Si O Si O Si O O O Si O O Si O Si Si O O O O O Si O O Si Si Si Si Si O O O O O O Si Si O O O Si Si Si Si O O O O O O Si Si O O O O O Hf O O Hf Hf O O O Hf Hf O Hf O Hf O O Hf O O O O O O O O O O Hf Hf O Hf O Hf Hf Hf O O Hf O O O O O O O O Hf O O O O O O Hf O O Hf O Hf Hf O Hf O Hf Hf Hf O O O O Sm Sm Sm O Sm O Sm O O O O O O O Sm Sm Sm O O", "tags": "01100000110010110111111101010010011001101110101111100110110000110000011012222112121222122211122222122121112111112111221112112121122211112221212211111111111111111111", "positions_angstrom": [[5.218, 5.362, 7.926], [2.896, 5.134, 13.874], [8.108, 3.857, 9.169], [4.324, 3.213, 6.037], [1.137, 1.319, 5.852], [6.629, 0.207, 6.055], [0.399, 10.289, 8.007], [4.559, 6.758, 7.367], [1.68, 5.495, 9.006], [3.001, 1.29, 12.713], [2.836, 3.386, 5.395], [2.194, 7.564, 6.582], [0.901, 8.018, 9.756], [7.838, 1.337, 8.172], [1.665, 3.806, 9.061], [9.786, 5.842, 10.059], [4.456, 1.588, 6.165], [9.18, 9.28, 9.831], [5.518, 6.624, 11.94], [8.102, 1.015, 12.069], [5.616, 5.787, 9.472], [4.52, 9.67, 9.369], [3.97, 10.386, 10.699], [6.155, 3.143, 11.629], [0.028, 6.51, 5.434], [7.678, 9.98, 11.807], [10.154, 7.907, 7.588], [0.894, 6.436, 10.112], [5.563, 3.87, 5.161], [4.366, 4.037, 7.459], [10.226, 2.421, 13.759], [4.326, 9.26, 6.214], [7.028, 4.199, 5.862], [9.49, 4.633, 8.965], [9.425, 8.199, 12.425], [3.38, 8.829, 8.579], [7.637, 2.713, 6.071], [5.514, 8.481, 9.871], [4.734, 3.347, 12.292], [1.472, 2.885, 6.131], [1.259, 6.074, 11.652], [7.6, 7.402, 10.698], [6.024, 7.067, 10.436], [0.607, 7.782, 6.264], [4.139, 4.864, 14.923], [0.201, 0.11, 6.385], [8.502, 8.684, 11.202], [7.089, 4.468, 12.021], [0.901, 1.647, 14.574], [6.763, 1.875, 12.539], [2.388, 9.111, 12.553], [1.792, 2.91, 7.723], [9.182, 0.542, 6.074], [6.434, 5.722, 12.961], [7.7, 2.316, 9.447], [9.522, 5.233, 7.484], [6.216, 2.602, 10.102], [2.676, 3.366, 10.175], [10.381, 8.952, 8.82], [7.81, 1.194, 6.57], [5.103, 0.162, 6.607], [3.623, 8.076, 7.153], [0.08, 3.52, 9.371], [8.566, 1.697, 10.669], [5.194, 0.178, 8.214], [0.514, 9.245, 5.55], [6.644, 5.122, 7.158], [0.252, 3.848, 5.658], [9.777, 5.136, 5.896], [3.464, 10.268, 12.279], [9.552, 3.729, 14.474], [8.309, 4.967, 5.175], [10.422, 6.407, 14.095], [5.396, 8.348, 22.015], [5.398, 5.629, 21.83], [1.9, 6.884, 23.412], [1.899, 5.63, 21.83], [5.218, 3.65, 18.049], [10.08, 2.227, 17.593], [5.394, 1.628, 23.404], [7.154, 9.452, 20.164], [3.645, 0.335, 23.768], [3.598, 9.526, 20.087], [7.146, 9.466, 22.301], [0.147, 4.221, 22.318], [1.894, 3.104, 22.022], [1.967, 3.405, 19.219], [7.143, 2.776, 23.838], [8.893, 1.628, 23.406], [8.896, 3.107, 22.025], [3.542, 0.701, 15.82], [3.034, 7.216, 17.183], [5.872, 0.259, 17.987], [7.146, 8.03, 23.834], [1.89, 0.38, 21.817], [8.9, 5.635, 21.836], [8.893, 0.382, 21.817], [1.898, 8.35, 22.014], [8.816, 9.438, 17.884], [0.144, 2.775, 23.839], [5.395, 0.378, 21.816], [7.759, 6.427, 13.536], [3.646, 4.218, 22.31], [10.37, 8.201, 17.335], [0.693, 1.789, 19.407], [5.228, 5.061, 19.509], [3.648, 8.032, 23.833], [7.664, 0.283, 16.688], [1.628, 10.488, 15.456], [1.912, 0.042, 19.249], [7.009, 4.462, 20.161], [1.236, 3.554, 17.378], [5.397, 6.882, 23.413], [2.871, 5.967, 18.752], [9.064, 6.998, 16.281], [1.212, 6.765, 16.478], [7.143, 0.334, 23.773], [3.65, 5.587, 23.785], [1.001, 0.277, 17.311], [0.188, 9.633, 20.15], [5.582, 7.013, 19.213], [3.647, 9.467, 22.297], [3.18, 1.621, 18.634], [0.317, 3.255, 12.454], [7.147, 5.587, 23.791], [1.75, 8.542, 18.368], [8.897, 8.353, 22.023], [8.477, 1.431, 18.617], [4.705, 1.926, 17.265], [5.397, 3.103, 22.019], [0.154, 5.588, 23.794], [1.893, 1.628, 23.405], [0.433, 4.511, 20.115], [5.348, 9.002, 19.22], [8.839, 10.378, 19.72], [4.751, 10.081, 13.321], [0.148, 9.469, 22.299], [0.142, 0.334, 23.774], [8.899, 6.885, 23.419], [8.907, 7.979, 14.514], [7.146, 4.221, 22.316], [0.016, 9.069, 15.268], [3.644, 2.776, 23.834], [0.151, 8.031, 23.832], [9.136, 1.381, 16.078], [2.493, 3.453, 12.232], [8.917, 5.165, 19.449], [4.941, 9.448, 15.455], [3.616, 4.067, 20.253], [1.889, 7.292, 13.654], [10.033, 6.96, 18.91], [1.413, 6.873, 20.0], [2.803, 8.659, 15.314], [4.086, 6.0, 16.051], [6.103, 1.212, 15.697], [4.501, 8.611, 17.422], [5.567, 5.146, 14.159], [9.212, 1.248, 13.196], [4.181, 3.315, 15.438], [4.864, 1.772, 13.966], [9.623, 5.245, 12.521], [10.332, 5.127, 16.044], [9.178, 4.025, 17.624], [7.412, 9.224, 15.34]]}, "structure_after_r2SCAN": {"cell_angstrom": [10.5, 10.5, 29.0], "elements": "Si O O Si O O O O O O O O O O Si O O O O Si O Si O Si O O O Si O O Si O Si Si O O O O O Si O O Si Si Si Si Si O O O O O O Si Si O O O Si Si Si Si O O O O O O Si Si O O O O O Hf O O Hf Hf O O O Hf Hf O Hf O Hf O O Hf O O O O O O O O O O Hf Hf O Hf O Hf Hf Hf O O Hf O O O O O O O O Hf O O O O O O Hf O O Hf O Hf Hf O Hf O Hf Hf Hf O O O O Sm Sm Sm O Sm O Sm O O O O O O O Sm Sm Sm O O", "tags": "01100000110010110111111101010010011001101110101111100110110000110000011012222112121222122211122222122121112111112111221112112121122211112221212211111111111111111111", "positions_angstrom": [[5.218, 5.362, 7.926], [2.936, 5.412, 13.738], [8.132, 3.844, 9.182], [4.324, 3.213, 6.037], [1.137, 1.319, 5.852], [6.629, 0.207, 6.055], [0.399, 10.289, 8.007], [4.559, 6.758, 7.367], [1.648, 5.543, 8.912], [2.984, 1.397, 12.696], [2.836, 3.386, 5.395], [2.194, 7.564, 6.582], [0.904, 8.038, 9.761], [7.838, 1.337, 8.172], [1.691, 3.859, 9.027], [9.753, 5.9, 9.981], [4.456, 1.588, 6.165], [9.144, 9.255, 9.784], [5.442, 6.61, 11.887], [8.088, 0.946, 12.016], [5.602, 5.792, 9.459], [4.488, 9.693, 9.376], [3.846, 10.379, 10.678], [6.155, 3.102, 11.561], [0.028, 6.51, 5.434], [7.607, 9.931, 11.733], [10.154, 7.907, 7.588], [0.868, 6.441, 10.057], [5.563, 3.87, 5.161], [4.366, 4.037, 7.459], [10.186, 2.263, 13.708], [4.326, 9.26, 6.214], [7.028, 4.199, 5.862], [9.496, 4.642, 8.957], [9.429, 8.186, 12.359], [3.38, 8.829, 8.579], [7.637, 2.713, 6.071], [5.491, 8.513, 9.887], [4.75, 3.352, 12.194], [1.472, 2.885, 6.131], [1.233, 5.985, 11.563], [7.567, 7.378, 10.667], [5.989, 7.082, 10.41], [0.607, 7.782, 6.264], [4.097, 4.936, 14.788], [0.201, 0.11, 6.385], [8.479, 8.654, 11.157], [7.069, 4.456, 11.904], [0.823, 1.547, 14.615], [6.797, 1.868, 12.493], [2.182, 9.353, 12.691], [1.792, 2.91, 7.723], [9.182, 0.542, 6.074], [6.368, 5.673, 12.855], [7.72, 2.302, 9.439], [9.522, 5.233, 7.484], [6.222, 2.552, 10.043], [2.758, 3.478, 10.099], [10.381, 8.952, 8.82], [7.81, 1.194, 6.57], [5.103, 0.162, 6.607], [3.623, 8.076, 7.153], [0.114, 3.57, 9.405], [8.587, 1.665, 10.646], [5.194, 0.178, 8.214], [0.514, 9.245, 5.55], [6.644, 5.122, 7.158], [0.252, 3.848, 5.658], [9.777, 5.136, 5.896], [3.352, 10.369, 12.273], [9.401, 3.527, 14.379], [8.309, 4.967, 5.175], [10.239, 6.22, 14.006], [5.23, 7.954, 21.94], [5.231, 5.235, 21.756], [1.733, 6.489, 23.338], [1.732, 5.236, 21.756], [5.028, 3.305, 18.016], [9.953, 1.933, 17.562], [5.228, 1.234, 23.329], [7.098, 9.118, 20.106], [3.478, -0.059, 23.694], [3.447, 9.037, 20.051], [6.979, 9.072, 22.226], [-0.02, 3.827, 22.243], [1.727, 2.709, 21.947], [1.743, 2.866, 19.383], [6.976, 2.381, 23.763], [8.727, 1.234, 23.332], [8.73, 2.712, 21.951], [3.459, 0.6, 15.888], [3.028, 7.096, 17.054], [5.797, -0.008, 18.149], [6.979, 7.636, 23.76], [1.723, -0.014, 21.742], [8.734, 5.24, 21.762], [8.726, -0.013, 21.743], [1.732, 7.956, 21.939], [8.763, 9.17, 17.832], [-0.023, 2.381, 23.765], [5.228, -0.017, 21.742], [7.655, 6.426, 13.425], [3.48, 3.824, 22.236], [10.334, 8.027, 17.188], [0.394, 1.273, 19.427], [5.05, 4.773, 19.414], [3.481, 7.638, 23.758], [7.586, 0.067, 16.717], [1.598, 10.36, 15.389], [1.76, -0.395, 19.248], [6.789, 4.043, 20.109], [1.154, 3.177, 17.548], [5.23, 6.488, 23.338], [3.172, 5.99, 18.724], [8.979, 6.869, 16.164], [1.246, 6.572, 16.268], [6.976, -0.061, 23.699], [3.483, 5.192, 23.711], [0.893, -0.037, 17.238], [0.038, 9.154, 20.084], [5.816, 6.65, 19.169], [3.481, 9.072, 22.222], [3.015, 1.19, 18.801], [0.296, 3.088, 12.419], [6.981, 5.193, 23.716], [1.67, 8.286, 18.236], [8.731, 7.959, 21.948], [8.317, 1.133, 18.526], [4.593, 1.471, 17.481], [5.23, 2.708, 21.944], [-0.012, 5.193, 23.719], [1.726, 1.234, 23.33], [0.212, 4.099, 20.078], [5.301, 8.588, 19.253], [8.769, 10.112, 19.669], [4.664, 10.076, 13.245], [-0.018, 9.074, 22.224], [-0.025, -0.061, 23.699], [8.733, 6.491, 23.344], [8.822, 7.85, 14.411], [6.979, 3.826, 22.241], [0.036, 8.848, 15.116], [3.478, 2.382, 23.76], [-0.015, 7.637, 23.758], [9.036, 1.106, 16.023], [2.481, 3.621, 12.22], [8.66, 4.951, 19.354], [4.962, 9.258, 15.33], [3.369, 3.818, 20.158], [1.651, 7.349, 13.641], [10.084, 6.55, 18.578], [1.404, 6.524, 19.879], [2.777, 8.567, 15.325], [4.245, 6.011, 15.964], [5.988, 0.984, 15.825], [4.532, 8.396, 17.413], [5.578, 5.026, 14.063], [9.215, 1.059, 13.136], [3.852, 3.403, 15.182], [4.853, 1.828, 14.019], [9.502, 5.043, 12.38], [10.221, 4.934, 16.028], [9.043, 3.696, 17.549], [7.377, 9.066, 15.272]]}, "notes_on_the_results": {"known_limit": "Where our DFT code holds a lanthanide's 4f shell in the core, it uses pslibrary's PAW files with an added f projector. That projector was set by agreement with VASP, so a repeat in VASP isn't wholly independent. "}, "run_times": ["melt and quench of 2 cells with the learned potential PET-MAD, 64 runs (164 atoms): 2,172 to 5,386 s each on 4 vCPUs (AMD EPYC, Intel Xeon).", "r²SCAN relaxation in our DFT code, 128 runs (164 atoms): 154 to 1,190 s each on 16 vCPUs (AMD EPYC, Intel Xeon).", "HSE06 single point in our DFT code, 4 runs (164 atoms): 457 to 624 s each on 16 vCPUs (AMD EPYC)."]}